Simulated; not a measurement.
{"formula": "La4Ni2Zn3", "space_group": "P2/m", "property": "surface energy and work function", "of": {"face": "(0 0 1)", "termination": "Zn, with La at 1.43 Å beneath it as cut"}, "method": {"name": "r²SCAN on a slab", "program": "our DFT code", "known_error": "In our r²SCAN tests, work functions were 0.2 eV too low on average and up to 0.7 (37 faces of 16 crystals), and five elements' mean surface energies within 21% of measurement; compounds' are untested."}, "notes": ["The surface stress is rough: in our test on one face of a metal, it went from 0.8 to 1.9 N/m with the mesh and the thickness.", "The cut breaks 28.9 La–Zn (3.33 to 3.53 Å), 3.6 La–La (3.25 Å) and 3.6 Zn–Zn (2.81 Å) bonds per nm², for the two new faces together.", "The slab is bare and stoichiometric. A learned potential (PET-OMat) chose its cut and starting positions, from which r²SCAN relaxed it. A reconstruction may have been missed, and no other thickness was tried."], "structure": {"cell": {"a": 7.291, "b": 3.791, "c": 7.914, "beta": 105.66}, "sites": [["La", "2m", 0.0777, 0, 0.7128], ["La", "2m", 0.3855, 0, 0.2013], ["Ni", "2n", 0.3431, 0.5, 0.8864], ["Zn", "1b", 0, 0.5, 0], ["Zn", "2n", 0.3163, 0.5, 0.5247]], "relaxed_in": "r²SCAN", "starting_structure": "a guess, made by putting other elements into another crystal's structure, and relaxing or resizing it with learned potentials", "slab": {"atoms": 18, "thickness_A": 15.2, "surface_cell": {"a": 3.79, "b": 7.29, "gamma": 90.0}}}, "values": {"surface_energy_J_per_m2": 1.0, "work_function_eV": 3.54, "tensile_surface_stress_averaged_over_directions_N_per_m": 0.2, "outer_atoms_move_out_from_slab_middle_A": {"Zn": -0.23}}, "ground_state": {"method": "r²SCAN", "program": "our DFT code", "energy_above_hull_meV_per_atom": 2, "magnetic_order": "none"}, "repeats": [{"of": "a slab", "report": ["VASP repeated this slab, with its atoms where our DFT code left them. Its figures, with our DFT code's in brackets, are: surface energy 1.0 J/m² (1.0 J/m²); surface stress 0.2 N/m (0.2 N/m); work function 3.54 eV (3.54 eV).", "Its runs were for 2 slabs together."]}], "notes_on_the_results": {"notes": ["Another cut of this face gives 0.93 J/m², as the mean of its two sides.", "Another cut of this face gives 0.96 J/m², as the mean of its two sides."]}, "run_times": {"this_property": ["The learned potential PET-OMat, first guess at the structure, which DFT may not use (9 atoms): 8 s on 4 vCPUs (AMD EPYC).", "The learned potential PET-OMat, screening and relaxations of candidate slabs, 3 runs (at most 112 atoms): from 53 s (1 face) to 4.3 min (15 faces) on 16 vCPUs, summing to 6.1 min.", "Our DFT code, r²SCAN relaxation in a fixed cell, 7 runs (cell with vacuum): from 35 s (18 atoms, 50 k-points, 5 steps) to 4.0 min (36 atoms, 30 k-points, 5 steps) on 16 vCPUs, summing to 13 min.", "Our DFT code, r²SCAN single point, 13 runs: from 26 s (9 atoms, 1,080 k-points) to 96 s (54 atoms, 45 k-points, cell with vacuum) on 16 vCPUs, summing to 12 min.", "Together these used 8.5 vCPU-hours.", "These runs were for 7 cuts of its faces together."]}}